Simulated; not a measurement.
{"formula": "YCuOS", "space_group": "P2_1", "property": "effective masses", "method": {"name": "r²SCAN without spin–orbit coupling or phonons, as the bare bands' conductivity masses, averaged over each edge's carriers at 300 K", "program": "The DFT code and BoltzTraP2 26.3.1", "known_error": "In our tests against HSE06 with spin–orbit coupling, r²SCAN's mean masses were 8% off for the electrons of 12 semiconductors and 13% off for the holes of nine, which were mostly too light."}, "notes": ["A carrier's mass is the harmonic mean over directions.", "The distance to the next band is the least at one k-point, among the states within 0.1 eV of the edge.", "Coordinates of k are in the reciprocal axes of the conventional cell.", "The remaining notes are on the crystal's structure and ground state.", "r²SCAN puts Cu's and Ag's filled d levels too high, so such a compound's gap is typically 0.6 to 1.1 eV too narrow, and can close."], "caution": "The crystal's structure or ground state is in some doubt; see the notes after the results.", "structure": {"cell": {"a": 5.605, "b": 5.603, "c": 10.381, "beta": 91.95}, "sites": [["Y", "2a", 0.0056, 0.0003, 0.1027], ["Y", "2a", 0.4945, 0.0002, 0.8966], ["Cu", "2a", 0.0007, 0.0188, 0.6913], ["Cu", "2a", 0.2576, 0.27, 0.5012], ["O", "2a", 0.25, 0.2487, 0.0006], ["O", "2a", 0.2509, 0.7495, 1], ["S", "2a", 0.2666, 0.2494, 0.2974], ["S", "2a", 0.2697, 0.289, 0.7054]], "relaxed_in": "r²SCAN", "starting_structure": "a calculated one from the Open Quantum Materials Database"}, "values": {"electron_mass_mₑ": 0.79, "electron_masses_by_direction_mₑ": {"along b": 0.54, "along a": 0.58, "normal to the ab plane": 4.3}, "electron_density_of_states_mass_mₑ": 1.1, "effective_density_of_conduction_states_at_300_K_per_cm3": 2.7e+19, "conduction_bottom_at": "Γ", "distance_to_the_next_conduction_band_eV": 0.0, "hole_mass_mₑ": 2.2, "hole_masses_by_direction_mₑ": {"along b": 1.5, "at 2° from a": 1.7, "at 2° from the normal to the ab plane": 7.9}, "hole_density_of_states_mass_mₑ": 3.8, "effective_density_of_valence_states_at_300_K_per_cm3": 1.8e+20, "valence_top_at": "zone-boundary point k = (0.5, 0.5, 0)", "distance_to_the_next_valence_band_eV": 0.0}, "ground_state": {"method": "r²SCAN", "program": "dft", "energy_above_hull_meV_per_atom": 138, "magnetic_order": "none"}, "notes_on_the_results": {"notes": ["Two bands meet at the valence top, to within 5 meV.", "The remaining notes are on the crystal's structure and ground state.", "Another structure of this formula, one built by analogy with a form of LaCuOS, in space group P4/nmm, lies 102 meV per atom below the crystal."]}, "run_times": {"this_property": ["r²SCAN single point with band energies, 5 runs (16 atoms, 36 k-points): from 8 s (bands at 54 k-points) to 83 s (bands at 320 k-points) on 16 vCPUs, summing to 3.1 min.", "r²SCAN single point with band energies (16 atoms, 36 k-points, bands at 1 k-point): 24 s on 4 vCPUs (Intel Xeon).", "BoltzTraP2, band interpolation and Boltzmann transport (16 atoms, 5 bands, 553 irreducible k-points): 4 s on 4 vCPUs (AMD EPYC).", "Together these used 51 vCPU-minutes."]}}